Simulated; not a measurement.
{"material": "amorphous Bi₆₃Pb₂₄Zn₁₃ oxide", "nominal_atomic_percent": {"Bi": 27.21, "O": 56.8, "Pb": 10.37, "Zn": 5.62}, "how_its_cells_were_made": "The learned potential PET-MAD-S 1.6 cooled 6 melts of about 102 atoms (starting temperature 4000 to 4400 K) at 88 to 97 K/ps, with its pressure corrected to DFT's, to 45% of their starting temperature, and then to 300 K in a few ps. VASP, in r²SCAN+rVV10 without spin, then relaxed each glass's atoms and volume at 0 K. Springs kept the hot anions from pairing. So fast a quench leaves more disorder than a real glass has, and the composition may really crystallise or unmix.", "cell": "Number 1 of 6. One cell's values scatter about the glass's.", "atoms_in_the_cell": {"Bi": 28, "O": 58, "Pb": 10, "Zn": 6}, "structure": {"method": "A learned potential's quench, last relaxed in r²SCAN+rVV10 by our DFT code.", "cubic_cell_side_angstrom": 12.616, "positions_angstrom": {"Bi": [[5.9, 4.63, 6.53], [9.77, 5.67, 6.75], [2.88, 7.48, 0.37], [7.5, 7.86, 4.95], [9.16, 12.0, 12.16], [7.29, 10.28, 2.08], [8.26, 4.76, 2.76], [3.6, 5.32, 3.86], [11.49, 3.02, 8.32], [8.35, 1.03, 3.07], [4.64, 1.89, 3.28], [12.31, 6.78, 0.12], [4.31, 8.12, 6.2], [3.85, 9.96, 2.99], [11.29, 9.64, 7.26], [6.29, 9.95, 11.3], [6.06, 11.71, 4.99], [0.72, 11.0, 1.43], [0.36, 9.75, 10.48], [12.3, 1.51, 2.15], [0.53, 6.18, 9.19], [7.02, 1.09, 10.15], [7.77, 10.79, 8.36], [10.61, 2.61, 12.02], [4.44, 4.23, 0.69], [3.9, 11.0, 8.93], [11.5, 4.36, 3.79], [1.76, 11.14, 5.41]], "O": [[12.61, 8.07, 8.57], [11.26, 8.58, 0.07], [3.06, 3.34, 1.96], [8.31, 9.69, 12.41], [2.19, 9.65, 9.43], [10.54, 1.11, 7.72], [0.81, 11.35, 11.79], [10.98, 11.22, 5.85], [5.61, 11.47, 2.82], [7.01, 11.96, 11.45], [9.21, 9.01, 4.41], [6.15, 9.5, 4.67], [4.68, 3.56, 4.54], [3.05, 9.96, 6.63], [0.45, 9.38, 6.21], [10.71, 0.93, 0.93], [4.35, 10.98, 11.02], [8.85, 5.8, 8.63], [5.61, 6.23, 8.03], [1.16, 0.46, 1.11], [12.28, 12.32, 3.26], [9.15, 6.55, 11.58], [3.61, 11.55, 4.39], [2.5, 5.42, 0.23], [5.6, 10.15, 0.63], [2.85, 10.84, 1.32], [0.24, 2.83, 0.13], [1.37, 7.84, 1.71], [7.89, 8.28, 6.93], [2.85, 7.21, 7.56], [11.69, 6.17, 10.69], [5.07, 6.06, 5.25], [5.86, 2.75, 1.81], [7.79, 4.37, 0.66], [10.07, 3.67, 2.41], [1.31, 7.68, 11.58], [10.14, 5.97, 3.93], [9.03, 11.98, 9.62], [6.54, 1.28, 4.25], [3.1, 7.69, 4.46], [1.59, 9.97, 3.66], [10.22, 3.5, 9.89], [8.04, 11.66, 3.88], [8.07, 12.1, 1.36], [8.11, 11.7, 6.56], [11.53, 1.1, 10.74], [7.78, 5.19, 5.87], [8.37, 6.78, 1.99], [8.53, 1.52, 11.83], [6.07, 11.98, 8.74], [5.75, 2.01, 11.52], [10.09, 3.58, 6.8], [11.78, 5.27, 7.93], [4.95, 9.18, 8.73], [4.76, 5.75, 2.16], [0.24, 5.09, 2.44], [9.65, 1.21, 4.8], [12.02, 11.0, 8.75]], "Pb": [[7.3, 6.47, 0.06], [9.78, 8.61, 11.08], [11.7, 0.6, 5.43], [4.01, 7.26, 9.41], [10.24, 7.89, 2.74], [0.94, 7.86, 4.0], [8.6, 1.66, 6.73], [1.1, 1.02, 11.47], [4.43, 12.21, 0.3], [7.33, 7.36, 8.85]], "Zn": [[1.67, 8.81, 7.67], [9.26, 10.87, 5.12], [10.85, 12.54, 9.24], [9.92, 5.4, 10.21], [1.32, 4.09, 1.17], [7.06, 2.61, 0.2]]}}, "density": {"method": "The volume that VASP's r²SCAN+rVV10 gave after the learned potential's quench.", "known_error": "It was 4% from the measured density (root mean square) in 45 oxide glasses and dense films.", "caution": "Some of these results are doubtful; see the notes after them.", "g_per_cm3": 7.64, "notes_on_the_results": {"caution": ["In this cell, 8.5% of the volume lies over 2.2 Å from any atom, where another cell of this glass has 2%. Such holes can put the density, the conductivity and the dielectric constants far under a dense film's."]}}, "thermal_conductivity": {"method": "Calculated by the harmonic theory of Allen and Feldman, in r²SCAN+rVV10 without spin, by our plane-wave PAW DFT code. That relaxed the cell's atoms again at its volume, to 0.003 eV/Å, and found its force constants by perturbation theory, at 500 eV and Γ. They were interpolated to 4×4×4 wavevectors, with the long-ranged forces of the Born charges. A mode's diffusivity sums its couplings to the others by the heat flux, and we gave that sum's delta function a Gaussian's standard deviation of 0.66 meV, which is four spacings of the lower half of the modes. The modes have Bose–Einstein statistics, and the structure is frozen at every temperature. Anharmonicity, the long free paths of sound waves, any electrons' heat and a film's interfaces are left out.", "known_error": "It usually reads low, and it failed its check on films. For about 55 bulk oxide glasses at room temperature, it gave a median 0.8 of the measured value, and 0.65 to 1.1 for eight in ten. About a quarter of those were measured as diffusivities, which we multiplied by our own heat capacities. For 19 oxide and nitride films the median was 0.8 too, but that range was 0.5 to 1.6, and it predicted the changes between one laboratory's films no better than assuming none. In–Zn and In–Ga–Zn oxides read 0.45 to 0.75, and no oxide of Hf or Zr could be checked. Other temperatures are nearly unchecked, and the cold values can be much lower still, as Si₃N₄'s was at 100 K.", "at_300_k_w_per_m_k": 0.355, "along_x_y_and_z_at_300_k_w_per_m_k": [0.341, 0.338, 0.387], "by_temperature_w_per_m_k": {"100 K": 0.207, "150 K": 0.264, "200 K": 0.306, "250 K": 0.335, "300 K": 0.355, "400 K": 0.38, "500 K": 0.393, "600 K": 0.4}}, "dielectric_response": {"method": "Perturbation theory in r²SCAN+rVV10 by our DFT code, on a shifted 2×2×2 mesh, with the ions' part from the harmonic modes at Γ. One soft mode can dominate that part in a cell.", "known_error": "These weren't themselves checked against measurements. In 356 oxide cells both constants were a median 2% above those of a method in VASP, whose static constant erred by about 25% against measured oxides. That one was 1.6 to 1.8 times too high for five of nine films with much La or Zr, and only 0.4 to 0.6 of the four highest measured constants, those of Nb₂O₅, SrTa₂O₆, LaLuO₃ and a bismuth borate.", "electronic_dielectric_constant": 4.75, "static_dielectric_constant": 20.4, "mean_born_charges_e": {"Bi": 3.56, "O": -2.41, "Pb": 2.68, "Zn": 2.22}}, "run_times": ["r²SCAN+rVV10 relaxation, perturbation theory with a field and Allen–Feldman sums in our DFT code (102 atoms): 2,410 s on 16 vCPUs (AMD EPYC)."]}